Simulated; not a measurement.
{"formula": "SrPdCuSn2", "space_group": "I-4m2", "property": "relaxed structure and formation energy", "method": {"name": "r²SCAN", "program": "dft", "known_error": "On alloys and other crystals with few anions or none in our tests, it missed measured formation enthalpies by 0.05 eV per atom and volumes by 1.5% on average. Its competing phases and elements may have used any of our builds. Put on one zero, their energies agreed within 0.13 meV per atom in nine of ten, but about one magnetic run in fifty ended in another state."}, "notes": ["A learned potential took the relaxation's first steps, and DFT finished it. No distortion of lower symmetry was looked for, except any that an order of spins or orbitals brings, so the crystal may be unstable against one.", "The values with spin–orbit coupling rest on a further run, with no atom moved. All the others leave it out.", "The hull is built from a list of measured and predicted phases of these elements, in the same method. Most of those were relaxed by a learned potential and then loosely by DFT, which in a few left the potential's cell as it was.", "In our tests the cohesive energies of 22 transition metals missed by 0.4 eV per atom on average, and a compound carries its elements' errors in proportion.", "The states at the Fermi level are averaged over about 0.1 eV.", "The formation energy is relative to fcc Sr (ferromagnetic in r²SCAN, unlike the real metal; the moments lower that metal by about 8 meV per Sr atom), fcc Pd (ferromagnetic in r²SCAN, unlike the real metal; the moments lower that metal by about 10 meV per Pd atom), fcc Cu and grey Sn.", "Our list of phases has no other structure of this formula, so none was compared.", "r²SCAN puts grey tin, the reference for Sn, about 0.1 eV per atom too far below white tin, the metal (against the real difference in Mehl et al., arXiv:2010.07168). So a metal's formation energy can be about 0.1 eV too high for each Sn atom, as our fit to measured intermetallics also finds, with a wide scatter. That changes its energy above the hull only where elemental Sn is a competing phase."], "values": {"formation_energy_eV_per_atom": -0.525, "energy_above_hull_meV_per_atom": 48, "cohesive_energy_eV_per_atom": 3.79, "band_gap_eV": 0.0, "states_at_fermi_level_per_eV_per_atom": 0.45, "unenhanced_sommerfeld_coefficient_mJ_per_K2_per_mol_of_atoms": 1.06, "density_g_per_cm3": 7.07, "volume_Å3_per_atom": 23.24, "magnetic_order": "none", "formation_energy_with_spin_orbit_eV_per_atom": -0.523, "band_gap_with_spin_orbit_eV": 0.0, "states_at_fermi_level_with_spin_orbit_per_eV_per_atom": 0.45, "dimensions_of_bonding": 3, "is_polar": false, "nearest_neighbours_Å": {"Cu–Sn": 2.63, "Pd–Sn": 2.63, "Sr–Pd": 3.57}, "neighbours": {"Sr": "4 Pd at 3.57 Å, 4 Cu at 3.57 Å and 8 Sn at 3.58 Å [2 more Sn at 3.97 Å]", "Pd": "4 Sn at 2.63 Å, 4 Cu at 3.27 Å and 4 Sr at 3.57 Å", "Cu": "4 Sn at 2.63 Å, 4 Pd at 3.27 Å and 4 Sr at 3.57 Å", "Sn": "2 Pd at 2.63 Å, 2 Cu at 2.63 Å, 1 Sn at 2.92 Å and 4 Sr at 3.58 Å [1 more Sr at 3.97 Å]"}, "lowest_mixture_of_other_formulas": [{"formula": "SrPdSn2", "space_group": "Cmcm", "share_of_atoms": 0.8, "formation_energy_eV_per_atom": -0.716, "structure_is_by_analogy": true}, {"formula": "Cu", "share_of_atoms": 0.2}], "energy_above_that_mixture_meV_per_atom": 48}, "structure": {"cell": {"a": 4.624, "c": 10.868}, "sites": [["Sr", "2a", 0, 0, 0], ["Pd", "2c", 0, 0.5, 0.25], ["Cu", "2d", 0, 0.5, 0.75], ["Sn", "4e", 0, 0, 0.3656]], "relaxed_in": "r²SCAN", "before_relaxation": {"source": "a calculated one from the Alexandria database", "space_group": "I-4m2", "cell": {"a": 4.656, "c": 11.024}, "sites": [["Sr", "2a", 0, 0, 0], ["Pd", "2c", 0, 0.5, 0.25], ["Cu", "2d", 0, 0.5, 0.75], ["Sn", "4e", 0, 0, 0.3666]]}}, "notes_on_the_results": {"notes": ["No lower state came from starting with parallel spins."]}, "run_times": {"relaxation_and_ground_state": ["The learned potential PET-MAD, first guess at the structure, which DFT may not use (5 atoms): 12 s on 4 vCPUs (AMD EPYC).", "r²SCAN single point, 5 runs (5 atoms): from 7 s (256 k-points, light settings) to 17 s (864 k-points) on 4 vCPUs (AMD EPYC), summing to 58 s.", "r²SCAN relaxation (5 atoms, 400 k-points, 5 steps): 18 s on 4 vCPUs (AMD EPYC).", "r²SCAN relaxation (5 atoms, 864 k-points, 5 steps): 12 s on 16 vCPUs (AMD EPYC).", "r²SCAN single point with band energies (5 atoms, 400 k-points, bands at 172 k-points): 29 s on 4 vCPUs (AMD EPYC).", "r²SCAN single point with density of states (5 atoms, 147 k-points, 1,176-point k-mesh for the density of states): 11 s on 4 vCPUs (AMD EPYC).", "r²SCAN+SOC single point with density of states (5 atoms, 147 k-points, 1,176-point k-mesh for the density of states): 17 s on 16 vCPUs (AMD EPYC).", "Together these used 16 vCPU-minutes."]}}